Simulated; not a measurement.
{"guest": "Pd", "face": "NiSi(010)", "about": "Pd in place of Si, from the face inwards. That bears on whether it gathers at the face of a growing film of NiSi, or is buried in it. The face was cut from the crystal with a = 5.16, b = 3.36, c = 5.60 Å, with Ni and Si outermost.", "method": "Plane-wave PAW DFT in VASP 6.6.1, with its usual datasets at 450 eV. rev-vdW-DF2 made the structures, from the proposals of the learned potential PET-MAD. RPBE, BEEF-vdW and r²SCAN+rVV10 are single points on those, with all lengths scaled to each one's own lattice. The face is an ideal one, in a small cell with no other defect, and energies are electronic unless they say otherwise. The slab is Ni28Si28, 10.0 Å thick with its lowest 16 atoms held, in a cell of 0.58 nm² by 23.6 Å. Its k-mesh is 3×3 for structures and 5×5 for energies, which are extrapolated from a Gaussian smearing of 0.2 eV, and have a dipole correction. The slab's runs have no spin, and each state was tested for a magnet from one start in rev-vdW-DF2. Against rev-vdW-DF2's, lengths are +1.0% in RPBE, +0.5% in BEEF-vdW, -0.8% in r²SCAN+rVV10. The guest is counted from solid Pd, and the atom that it replaces from solid Si, which needn't be in equilibrium with this compound.", "search": "One Si atom was replaced in each of 4 of its planes. At each site, PET-MAD relaxed 32 starts up to 1.5 Å off the site, and DFT the lowest one or two that stayed within 2.4 Å of it and left the other atoms on theirs. Any structure in which whole planes of the film had slid was set aside, even if lower, since these values are for the unfaulted film. The guest may be lower between the atoms, on top of the face, or where a neighbour has filled the site, none of which is sought here, and nor is any barrier.", "known_errors": ["Our check against measurements, mostly quoted ones, had only lone atoms in pure metals, with no halogen and only two on a lattice site. It added the interstitials' zero-point energies. For the deepest H's energy against the enthalpy of solution in the bulk, in 14 cases (H), rev-vdW-DF2 was off by a mean 0.11 eV (24% of their mean size), and by 21% in the changes between them, which met our mark. The first figure is 42% in RPBE, 52% in BEEF-vdW and 23% in r²SCAN+rVV10. For the face's state against the deepest, beside the enthalpy of segregation, in 15 cases (C, S, Si and H), rev-vdW-DF2 was off by a mean 0.29 eV (23% of their mean size), and by 56% in the changes between them, which missed our mark. The first figure is 25% in RPBE, 25% in BEEF-vdW and 30% in r²SCAN+rVV10. Those on a lattice site were off by 0.70 eV (50%) and 0.75 eV (79%), against measurements that we had marked beforehand as weak.", "In random samples, the differences between a case's states and tops moved by a mean 0.01 eV (1% of their mean size) and at most 0.10 eV, in 174 cases, with two more k-points each way in rev-vdW-DF2. Lone atoms' formation energies then moved by a mean 0.01 eV (1% of their mean size) and at most 0.14 eV, in 171 cases. The Bader charges' grid wasn't tested.", "Our DFT code, a second code with its own datasets, differed on the energies between states and tops by a mean 0.02 eV (1% of their mean size) and at most 0.14 eV, in 122 cases, and in r²SCAN+rVV10 by a mean 0.02 eV (1% of their mean size) and at most 0.15 eV, in 122 cases. It didn't repeat the formation energies.", "On lattice sites, a larger slab moved those differences in rev-vdW-DF2 by a mean 0.11 eV (13% of their mean size) and at most 0.53 eV, in 18 cases, and the formation energies by a mean 0.09 eV (5% of their mean size) and at most 0.59 eV, in 20 cases.", "Between the atoms, a larger slab moved those differences in rev-vdW-DF2 by a mean 0.08 eV (4% of their mean size) and at most 0.37 eV, in 9 cases, and the formation energies by a mean 0.05 eV (4% of their mean size) and at most 0.20 eV, in 9 cases.", "With three times the starts, on the same potential, 1 of 119 states and 1 of 15 tops were new or over 0.05 eV lower."], "sites": [{"site_under_the_outermost_atoms_Å": 0.0, "the_guest_lies": "in the site", "formation_energy_eV": {"rev-vdW-DF2": 0.51, "RPBE": 0.23, "BEEF-vdW": 0.19, "r²SCAN+rVV10": 0.5, "range": "0.32 eV, 90% of their mean size", "signs": "agree"}, "energy_over_that_at_5.0_Å_eV": {"rev-vdW-DF2": -0.94, "RPBE": -1.13, "BEEF-vdW": -1.19, "r²SCAN+rVV10": -1.07, "range": "0.25 eV, 23% of their mean size", "signs": "agree"}, "in_rev-vdW-DF2": {"move_off_the_site_Å": 0.61, "height_over_the_clean_face's_outermost_atoms_Å": 0.3, "nearest_neighbours_Å": {"Ni": [2.55, 2.6, 2.65, 3.01, 3.02], "Si": [2.6, 2.74, 2.94]}, "bader_charge_e": -0.28, "largest_move_of_a_film_atom_Å": 0.33, "it_and_its_neighbours_Å": "Pd 0.00 0.00 0.30; Ni 1.37 0.18 -1.84; Si -0.54 -2.54 0.08; Ni -0.99 -1.22 -1.78; Ni -2.62 0.17 -0.08; Si 0.20 2.11 -1.43; Si 2.78 0.88 -0.03; Ni 2.66 -1.34 -0.12; Ni -1.42 2.64 -0.04"}}, {"site_under_the_outermost_atoms_Å": 1.6, "the_guest_lies": "in the site", "formation_energy_eV": {"rev-vdW-DF2": 0.76, "RPBE": 0.58, "BEEF-vdW": 0.57, "r²SCAN+rVV10": 0.8, "range": "0.23 eV, 34% of their mean size", "signs": "agree"}, "energy_over_that_at_5.0_Å_eV": {"rev-vdW-DF2": -0.69, "RPBE": -0.78, "BEEF-vdW": -0.81, "r²SCAN+rVV10": -0.77, "range": "0.12 eV, 16% of their mean size", "signs": "agree"}, "in_rev-vdW-DF2": {"move_off_the_site_Å": 0.62, "height_over_the_clean_face's_outermost_atoms_Å": -1.29, "nearest_neighbours_Å": {"Si": [2.34, 2.5, 2.72, 2.76], "Ni": [2.48, 2.54, 2.77, 2.77, 2.77]}, "bader_charge_e": -0.52, "largest_move_of_a_film_atom_Å": 1.39, "it_and_its_neighbours_Å": "Pd 0.00 0.00 -1.29; Si -1.97 -0.31 -0.07; Ni 1.47 1.48 0.05; Si 2.03 -0.78 -0.06; Ni 0.12 -1.19 -3.53; Si -0.53 -2.62 -1.78; Si -2.00 -0.18 -3.18; Ni -2.39 1.38 -1.49; Ni -0.11 2.75 -1.60; Ni 1.37 1.27 -3.34"}}, {"site_under_the_outermost_atoms_Å": 3.3, "the_guest_lies": "in the site", "formation_energy_eV": {"rev-vdW-DF2": 1.01, "RPBE": 0.84, "BEEF-vdW": 0.84, "r²SCAN+rVV10": 1.04, "range": "0.20 eV, 21% of their mean size", "signs": "agree"}, "energy_over_that_at_5.0_Å_eV": {"rev-vdW-DF2": -0.44, "RPBE": -0.52, "BEEF-vdW": -0.54, "r²SCAN+rVV10": -0.53, "range": "0.10 eV, 20% of their mean size", "signs": "agree"}, "in_rev-vdW-DF2": {"move_off_the_site_Å": 0.43, "height_over_the_clean_face's_outermost_atoms_Å": -3.02, "nearest_neighbours_Å": {"Si": [2.43, 2.71, 2.77, 2.85, 2.87], "Ni": [2.56, 2.57, 2.61, 2.63, 2.67, 2.75]}, "bader_charge_e": -0.39, "largest_move_of_a_film_atom_Å": 0.74, "it_and_its_neighbours_Å": "Pd 0.00 0.00 -3.02; Si 0.38 2.05 -1.77; Ni -1.11 -1.65 -1.42; Ni 1.42 0.02 -5.16; Ni -2.59 -0.12 -3.34; Ni 1.89 0.10 -1.20; Ni -0.97 -1.44 -5.05; Si -0.24 0.10 -0.32; Ni -1.33 2.39 -3.31; Si 0.28 2.03 -4.88; Si 1.24 -2.09 -1.54; Si 2.75 0.77 -3.35"}}, {"site_under_the_outermost_atoms_Å": 5.0, "the_guest_lies": "in the site", "formation_energy_eV": {"rev-vdW-DF2": 1.45, "RPBE": 1.35, "BEEF-vdW": 1.38, "r²SCAN+rVV10": 1.57, "range": "0.22 eV, 15% of their mean size", "signs": "agree"}, "in_rev-vdW-DF2": {"move_off_the_site_Å": 0.15, "height_over_the_clean_face's_outermost_atoms_Å": -4.88, "nearest_neighbours_Å": {"Si": [2.48, 2.59, 3.0], "Ni": [2.49, 2.49, 2.52, 2.56, 2.58, 2.59]}, "bader_charge_e": -0.39, "largest_move_of_a_film_atom_Å": 0.34, "it_and_its_neighbours_Å": "Pd 0.00 0.00 -4.88; Si -1.86 -0.63 -3.37; Ni 0.29 -1.60 -6.76; Ni 0.30 -1.70 -3.08; Ni 0.04 2.52 -4.98; Ni 1.60 0.96 -3.12; Ni -2.39 0.97 -4.98; Si -1.86 -0.61 -6.58; Ni 1.55 0.93 -6.74; Si -0.36 -2.98 -4.96"}}], "doubts": ["Some of these results are doubtful; see the notes after them."], "notes_on_the_results": {"doubts": ["The state at 1.6 Å has one of the film's atoms 1.4 Å off its site, so its energy includes that rearrangement."]}, "run_times": ["rev-vdW-DF2 single points on a crystal at several volumes in VASP, 3 runs (1 to 8 atoms): 374 to 1,259 s each on 16 vCPUs (AMD EPYC).", "RPBE single points on a crystal at several volumes in VASP, 3 runs (1 to 8 atoms): 23 to 200 s each on 16 vCPUs (AMD EPYC).", "BEEF-vdW single points on a crystal at several volumes in VASP, 3 runs (1 to 8 atoms): 225 to 592 s each on 16 vCPUs (AMD EPYC, Intel Xeon).", "r²SCAN+rVV10 single points on a crystal at several volumes in VASP, 3 runs (1 to 8 atoms): 84 to 719 s each on 16 vCPUs (AMD EPYC).", "a search with the learned potential PET-MAD, 5 runs (56 atoms): 42 to 99 s each on 16 vCPUs (AMD EPYC, Intel Xeon).", "rev-vdW-DF2 relaxation of a slab in VASP, with the learned potential PET-MAD choosing the steps, 8 runs (56 atoms): 355 to 875 s each on 16 vCPUs (AMD EPYC, Intel Xeon).", "rev-vdW-DF2 single point on a slab in VASP, with Bader's charges by critic2, 5 runs (56 atoms): 396 to 762 s each on 16 vCPUs (AMD EPYC, Intel Xeon).", "RPBE, BEEF-vdW and r²SCAN+rVV10 single points on a slab in VASP, 5 runs (56 atoms): 1,802 to 3,341 s each on 16 vCPUs (AMD EPYC, Intel Xeon).", "rev-vdW-DF2 test for spin in VASP, 5 runs (56 atoms): 900 to 4,505 s each on 16 vCPUs (AMD EPYC, Intel Xeon)."]}